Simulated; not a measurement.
{"formula": "Fr3Rb5H8", "space_group": "R-3m", "property": "spin–orbit splittings at the band edges", "method": {"name": "r²SCAN with spin–orbit coupling", "program": "dft", "known_error": "In our tests on 11 semiconductors with no atom heavier than tellurium, r²SCAN's split-off energies were typically 5% under the measured ones (in Carrier and Wei, arXiv:cond-mat/0403409), while its gaps are usually too narrow, and its spin splittings have had only one test against measurement (Sakano et al., arXiv:1205.3005)."}, "notes": ["The bands, and so the gap, were made self-consistent with spin–orbit coupling, with no atom moved.", "The crystal has an inversion, which with time reversal keeps every level twofold, so no band's spins are split.", "The remaining notes are on the crystal's structure and ground state.", "Nearly all the compounds of Fr from which the hull is built are copies of like elements' compounds, so a missing competing phase is likelier than usual.", "The gap in r²SCAN+rVV10 is typically 20 to 30% too narrow, by our tests."], "values": {"r²SCAN_gap_without_the_coupling_eV": 2.41, "r²SCAN_gap_with_the_coupling_eV": 2.4, "valence_top_at": "Γ", "conduction_bottom_at": "Γ", "valence_spin_splitting_meV": 0, "valence_spin_splitting_coefficient_α_eV_Å": 0, "conduction_spin_splitting_meV": 0, "conduction_spin_splitting_coefficient_α_eV_Å": 0}, "structure": {"cell": {"a": 8.661, "c": 21.304}, "sites": [["Fr", "9d", 0.5, 0, 0.5], ["Rb", "3a", 0, 0, 0], ["Rb", "3b", 0, 0, 0.5], ["Rb", "9e", 0.5, 0, 0], ["H", "6c", 0, 0, 0.2573], ["H", "18h", 0.1619, 0.8381, 0.5882]], "relaxed_in": "r²SCAN+rVV10", "starting_structure": "a guess, made by putting other elements into another crystal's structure, with its cell estimated from like compounds, by learned potentials and a fit to DFT's volumes"}, "ground_state": {"method": "r²SCAN+rVV10", "program": "dft", "energy_above_hull_meV_per_atom": 11, "magnetic_order": "none"}, "notes_on_the_results": {"notes": ["Without the coupling, neither edge is a threefold level that lies clear of the other bands, so no split-off energy is given."]}, "run_times": {"this_property": ["r²SCAN single point, 2 runs (16 atoms): 16 s (3×3×3 k-mesh) and 26 s (108 k-points) on 4 vCPUs (Intel Xeon).", "r²SCAN single point with band energies (16 atoms, 3×3×3 k-mesh, bands at 35 k-points): 5 s on 16 vCPUs (AMD EPYC).", "r²SCAN single point with band energies (16 atoms, 3×3×3 k-mesh, bands at 3 k-points): 17 s on 4 vCPUs (Intel Xeon).", "r²SCAN+SOC single point with band energies (16 atoms, 3×3×3 k-mesh, with a search for the band edges over many further k-points): 2.9 min on 16 vCPUs (Intel Xeon).", "Together these used 51 vCPU-minutes."]}}